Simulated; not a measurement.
{"formula": "NiIr3Sb8", "space_group": "P2/m", "property": "orbital make-up of the electronic states", "method": {"name": "r²SCAN, with Löwdin's projections of the states", "program": "our DFT code", "known_error": "In our tests on 61 crystals, our DFT code and VASP agreed within 0.05 eV on a centre and 1 point on a share nine times in ten, but another choice of orbitals often changes a share by 10 to 60% of itself, and typically moves a centre by 0.1 eV, or by 0.3 for an early metal's d and 0.7 for a metal's p."}, "notes": ["Our DFT code projects the states on free atoms' orbitals, made orthogonal by Löwdin's method, and our own script averages over energy, so counts and shares are approximate.", "A shell's centre is the mean energy of the middle 80% of its filled states, over all its element's atoms, and its marks are the means around their 10% and 90% points. Its count includes its share of the bonds, so a formally empty shell has one too.", "Energies are from the Fermi level, and states are counted down to −12 eV, or −17 for Sb 5s and Sb 5p. A shell may have gaps between its marks, so its centre is a mean and needn't be a level. Weight in a distant band can pull a mark far out, and the centre too.", "Densities of states are of both spins, and are converged to about 5%, except beside narrow peaks and in dips. Those at the Fermi level are averaged over about 0.1 eV, so beside a steep edge they take in its tail.", "The rest of the states lies in shells that aren't named, such as most elements' outer s, or in no orbital, as between the atoms. Most metals' empty p shells aren't projected on, so their neighbours' counts and shares take in part of that weight.", "These states are calculated without spin–orbit coupling, which would split Ir 5d and Sb 5p."], "values": {"filled_shells": {"Ni 3d": {"electrons_per_atom": 8.9, "centre_eV": -2.34, "lower_mark_eV": -3.5, "upper_mark_eV": -1.5}, "Ir 5d": {"electrons_per_atom": 8.2, "centre_eV": -2.82, "lower_mark_eV": -5.2, "upper_mark_eV": -1.1}, "Sb 5s": {"electrons_per_atom": 1.7, "centre_eV": -9.41, "lower_mark_eV": -11.4, "upper_mark_eV": -4.7}, "Sb 5p": {"electrons_per_atom": 3.2, "centre_eV": -3.27, "lower_mark_eV": -6.8, "upper_mark_eV": -0.8}}, "states_at_the_fermi_level_per_eV_per_atom": 0.3, "mean_states_per_eV_per_atom_in_ranges_from_the_fermi_level": {"−1.5 to 0 eV": 0.66, "−0.3 to 0 eV": 0.33, "0 to 0.3 eV": 0.27, "0 to 1.5 eV": 0.28}, "shares_at_the_fermi_level_percent": {"Sb 5p": 65, "Ir 5d": 22, "Sb 5s": 4, "Ni 3d": 3, "the rest": 6}, "states_at_the_fermi_level_per_eV_per_atom_of_its_element": {"Ni 3d": 0.12, "Ir 5d": 0.26, "Sb 5s": 0.019, "Sb 5p": 0.29}}, "structure": {"cell": {"a": 5.412, "b": 3.806, "c": 13.036, "beta": 89.94}, "sites": [["Ni", "1a", 0, 0, 0], ["Ir", "1c", 0, 0, 0.5], ["Ir", "2n", 0.4985, 0.5, 0.7535], ["Sb", "2m", 0.2025, 0, 0.1776], ["Sb", "2m", 0.2057, 0, 0.6826], ["Sb", "2n", 0.2859, 0.5, 0.9345], ["Sb", "2n", 0.2963, 0.5, 0.4304]], "relaxed_in": "r²SCAN", "starting_structure": "a calculated one, made by putting other elements into a structure from the Materials Project or the Crystallography Open Database and relaxing it with the learned potential PET-OMat"}, "ground_state": {"method": "r²SCAN", "program": "our DFT code", "energy_above_hull_meV_per_atom": 49, "magnetic_order": "none"}, "notes_on_the_results": {"notes": ["Within 1.5 eV of the Fermi level the density of states, per eV and atom and averaged over about 0.1 eV, is highest (1.00) at −1.45 eV. Within 1.5 eV of the Fermi level it is lowest (0.22) at +0.65 eV."]}, "run_times": {"this_property": ["Our DFT code, r²SCAN single point with density of states (12 atoms, 189 k-points, 1,020-point k-mesh for the density of states): 46 s on 16 vCPUs (AMD EPYC)."]}}